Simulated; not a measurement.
{"formula": "Ba2LaInTe4", "space_group": "P2/m", "property": "Bader charges", "method": {"name": "r²SCAN+rVV10, with Bader's analysis of the density", "program": "our DFT code", "known_error": "In our tests on over 100 crystals, our DFT code's and VASP's mean charges of an element differed by 0.01 e in the median, and by about 0.3 e at most, in perchlorates, where our DFT code's match a calculation with all the electrons."}, "notes": ["Sites are numbered by element in the order of the structure's list, and are given only where an element's atoms differ by 0.05 e or more.", "A Bader charge is not an oxidation state: in a salt it's usually smaller, and in an alloy it also counts how the atoms share the space.", "Our own script averages the atoms' charges, and gives any maximum of the density on a bond between two like atoms of a non-metal or metalloid to those atoms.", "The values leave out spin–orbit coupling."], "caution": "The crystal's structure or ground state is in some doubt; see the notes after the results.", "values": {"mean_charges_e": {"Ba": 1.4, "La": 1.74, "In": 0.5, "Te": -1.26}, "charges_of_unlike_sites_e": {"Ba1": 1.36, "Ba2": 1.43}, "mean_basin_volumes_Å3": {"Ba": 29.6, "La": 24.7, "In": 29.9, "Te": 50.3}}, "structure": {"cell": {"a": 8.156, "b": 4.807, "c": 8.488, "beta": 108.87}, "sites": [["Ba", "1a", 0, 0, 0], ["Ba", "1f", 0, 0.5, 0.5], ["La", "1e", 0.5, 0.5, 0], ["In", "1g", 0.5, 0, 0.5], ["Te", "2m", 0.2714, 0, 0.764], ["Te", "2n", 0.2665, 0.5, 0.242]], "relaxed_in": "r²SCAN+rVV10", "starting_structure": "a calculated one from the Alexandria database"}, "ground_state": {"method": "r²SCAN+rVV10", "program": "our DFT code", "energy_above_hull_meV_per_atom": 97, "magnetic_order": "none"}, "notes_on_the_results": {"notes": ["The remaining notes are on the crystal's structure and ground state.", "In r²SCAN+rVV10, a gap as narrow as this crystal's is often half the real one, or less."]}, "run_times": {"this_property": ["Our DFT code, r²SCAN+rVV10 single point with Bader charges (8 atoms, 120 k-points): 28 s on 4 vCPUs (AMD EPYC)."]}}